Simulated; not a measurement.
{"formula": "BaSn2Sb2", "space_group": "I4/mmm", "property": "band gap", "method": {"name": "HSE06, without phonons or spin–orbit coupling", "program": "dft", "known_error": "In our tests HSE06 closed several narrow gaps, of up to 0.3 eV, and an optical one of 0.75 eV. A zero can also be false where the real crystal has a lower symmetry."}, "caution": "The crystal's structure or ground state is in some doubt; see the notes after the results.", "values": {"band_gap_eV": 0.0, "band_gap_with_spin_orbit_eV": null}, "structure": {"cell": {"a": 5.773, "c": 9.837}, "sites": [["Ba", "2a", 0, 0, 0], ["Sn", "4e", 0, 0, 0.3505], ["Sb", "4d", 0, 0.5, 0.25]], "relaxed_in": "r²SCAN+rVV10", "starting_structure": "a calculated one from the Alexandria database"}, "ground_state": {"method": "r²SCAN+rVV10", "program": "dft", "energy_above_hull_meV_per_atom": 91, "band_gap_eV": 0.0, "band_gap_with_spin_orbit_eV": 0.0, "magnetic_order": "none"}, "notes_on_the_results": {"notes": ["HSE06 with spin–orbit coupling wasn't run, since so plain a metal would have no gap with it either.", "The remaining notes are on the crystal's structure and ground state.", "Another structure of this formula, one from Alexandria in space group R-3m, lies 89 meV per atom below the crystal."]}, "run_times": {"this_property": ["HSE06 single point with band energies (5 atoms, 5×5×5 k-mesh, bands at 11 k-points): 19 s on 16 vCPUs (Intel Xeon)."]}}